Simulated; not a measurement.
{"formula": "ScIn3F6", "space_group": "I4/m", "property": "effective masses", "method": {"name": "r²SCAN without spin–orbit coupling or phonons, as the bare bands' conductivity masses, averaged over each edge's carriers at 300 K", "program": "The DFT code and BoltzTraP2 26.3.1", "known_error": "In our tests against HSE06 with spin–orbit coupling, r²SCAN's mean masses were 8% off for the electrons of 12 semiconductors and 13% off for the holes of nine, which were mostly too light."}, "notes": ["A carrier's mass is the harmonic mean over directions.", "The distance to the next band is the least at one k-point, among the states within 0.1 eV of the edge.", "Spin–orbit coupling on its heavy atoms can change the masses markedly.", "Coordinates of k are in the reciprocal axes of the conventional cell.", "The remaining notes are on the crystal's structure and ground state.", "The gap of a halide in r²SCAN is typically 25 to 35% too narrow, by our tests."], "values": {"electron_mass_mₑ": 0.49, "electron_masses_by_direction_mₑ": {"in the ab plane": 0.47, "along c": 0.53}, "electron_density_of_states_mass_mₑ": 0.76, "effective_density_of_conduction_states_at_300_K_per_cm3": 1.7e+19, "conduction_bottom_at": "zone-boundary point k = (0.5, 0.5, 0.5)", "distance_to_the_next_conduction_band_eV": 1.21, "hole_mass_mₑ": 2.5, "hole_masses_by_direction_mₑ": {"in the ab plane": 2.4, "along c": 2.6}, "hole_density_of_states_mass_mₑ": 2.7, "effective_density_of_valence_states_at_300_K_per_cm3": 1.1e+20, "valence_top_at": "Γ", "distance_to_the_next_valence_band_eV": 0.98}, "structure": {"cell": {"a": 6.32, "c": 9.239}, "sites": [["Sc", "2a", 0, 0, 0], ["In", "2b", 0, 0, 0.5], ["In", "4d", 0, 0.5, 0.25], ["F", "4e", 0, 0, 0.2183], ["F", "8h", 0.1264, 0.2941, 0]], "relaxed_in": "r²SCAN", "starting_structure": "a calculated one from the Open Quantum Materials Database"}, "ground_state": {"method": "r²SCAN", "program": "dft", "energy_above_hull_meV_per_atom": 119, "magnetic_order": "none"}, "run_times": {"this_property": ["r²SCAN single point with band energies, 2 runs (10 atoms, 4×4×4 k-mesh): 7 s (bands at 4 k-points) and 13 s (bands at 48 k-points) on 4 vCPUs (AMD EPYC).", "r²SCAN single point with band energies, 4 runs (10 atoms, 4×4×4 k-mesh): from 8 s (bands at 232 k-points) to 9 s (bands at 264 k-points) on 16 vCPUs (AMD EPYC), summing to 33 s.", "BoltzTraP2, band interpolation and Boltzmann transport (10 atoms, 2 bands, 508 irreducible k-points): 18 s on 4 vCPUs (AMD EPYC).", "Together these used 11 vCPU-minutes."]}}